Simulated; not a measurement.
{"formula": "Al5Si", "space_group": "Cmmm", "property": "Bader charges", "method": {"name": "r²SCAN, with Bader's analysis of the density", "program": "our DFT code", "known_error": "In our tests on over 100 crystals, our DFT code's and VASP's mean charges of an element differed by 0.01 e in the median, and by about 0.3 e at most, in perchlorates, where our DFT code's match a calculation with all the electrons."}, "notes": ["Sites are numbered by element in the order of the structure's list, and are given only where an element's atoms differ by 0.05 e or more.", "A Bader charge is not an oxidation state: in a salt it's usually smaller, and in an alloy it also counts how the atoms share the space.", "Our own script averages the atoms' charges, and gives any maximum of the density on a bond between two like atoms of a non-metal or metalloid to those atoms.", "Electrons between the atoms, as in an electride, count as an atom's unless the density has a maximum there."], "values": {"mean_charges_e": {"Al": 0.33, "Si": -1.66}, "charges_of_unlike_sites_e": {"Al1": 0.43, "Al2": 0.3, "Al3": 0.31}, "mean_basin_volumes_Å3": {"Al": 14.0, "Si": 23.1}}, "structure": {"cell": {"a": 3.966, "b": 11.783, "c": 3.981}, "sites": [["Al", "2a", 0, 0, 0], ["Al", "4i", 0, 0.3343, 0], ["Al", "4j", 0, 0.1661, 0.5], ["Si", "2c", 0.5, 0, 0.5]], "relaxed_in": "r²SCAN", "starting_structure": "a calculated one from the Alexandria database"}, "ground_state": {"method": "r²SCAN", "program": "our DFT code", "energy_above_hull_meV_per_atom": 96, "magnetic_order": "none"}, "run_times": {"this_property": ["Our DFT code, r²SCAN single point with Bader charges (6 atoms, 972 k-points): 12 s on 4 vCPUs (AMD EPYC)."]}}